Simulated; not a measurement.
{"material": "amorphous SiO₂/largely crystalline HfO₂ with an oxide layer of 50% Ga and 50% Nb", "family": "dipole layers between amorphous silica and largely crystalline hafnia", "design": {"dopant": "Ga", "codopant": "Nb", "share": 50}, "added_cations_1e14_per_cm2": {"Ga": 3.63, "Nb": 3.63}, "method": "Learned potentials made this structure. NEP89 quenched the two films, and PET-MAD relaxed them, and then, with every mass set to 25 u, melted the middle of the stack at 5000 K, held it at 3200 K for 4.5 ps, cooled it to 1400 K in 9 ps and then to 100 K, and relaxed it. r²SCAN at 500 eV (PAW, Γ point, dipole correction) then relaxed it for up to 12 steps, towards 0.12 eV/Å. Atoms tagged 0 stayed where the potentials put them, and those tagged 2 moved as one body. The undoped stacks' and crystalline oxides' values were calculated beforehand in the DFT code, with the same PAW files. A threshold shift is the vacuum step of a blank, which is the same stack with a layer of HfO₂, less this stack's.", "check_against_measurements": "This method missed its check: for six elements, differences between mean shifts were 0.32 V off, where 0.25 was allowed and predicting no change gives 0.44. That supports a large change's direction, and not its size. The other quantities are unchecked. No measured shift was compared for Ga. No measured shift was compared for Nb.", "limits": "There is no silicon channel, gate metal or fixed charge, and the layer was put at the interface by hand. The potentials have no explicit long-range electrostatics. PET-MAD's energies favour large dipoles more than r²SCAN's do, so it probably exaggerates differences between layers. The slab's free faces can set its gap. The melt's height is fixed by an assumed volume for each oxide, which the added thickness mostly repeats.", "note": "This is one small glass. Its step scatters from glass to glass by 0.6 to 1.2 V, depending on the layer, so only the mean of many is a prediction. A state's shares are as the DFT code divides it among the atoms, and another division would give other shares.", "zero_of_the_shifts": "The blank only adds HfO₂ to HfO₂, which should shift nothing, yet its vacuum step lies 0.26 ± 0.05 V from that of the stack with no layer, for an unknown cause. So the zero of these shifts is unsure by about that much, and those from the blank were mostly more negative than the measured ones. This layer's mean shift is negative from the blank and positive from the stack with no layer, so the calculation doesn't show which way it moves a threshold.", "threshold_shift_of_all_cells_V": {"mean": -0.053, "standard_error": 0.07, "cells": 127, "mean_from_the_stack_with_no_layer": 0.209}, "r2SCAN": {"vacuum_step_hafnia_less_silica_eV": -1.078, "slab_gap_eV": 3.269, "highest_filled_state_shares": {"O": 0.95, "Si": 0.0, "Hf": 0.05, "Nb": 0.0, "Ga": 0.0}, "lowest_empty_state_shares": {"O": 0.33, "Si": 0.01, "Hf": 0.05, "Nb": 0.61, "Ga": 0.0}, "threshold_shift_V": 0.112, "largest_force_left_eV_per_angstrom": 0.064, "dopants": {"Ga": {"effective_coordination_number": 4.37, "oxygen_bond_angstrom": 1.895, "share_of_its_oxygens_on_Si": 0.29, "share_of_its_oxygens_on_Hf": 0.76}, "Nb": {"effective_coordination_number": 4.82, "oxygen_bond_angstrom": 1.943, "share_of_its_oxygens_on_Si": 0.38, "share_of_its_oxygens_on_Hf": 0.67}}, "Si_O_Si_bridges": 40, "oxygens_on_one_Si": 16, "O_O_bonds": 0}, "HSE06_on_that_structure": {"vacuum_step_hafnia_less_silica_eV": -1.153, "slab_gap_eV": 4.338}, "structure_from_the_learned_potentials": {"cell_angstrom": [10.5, 10.5, 29.0], "elements": "O Si Si Si O O O Si O O O O O O O Si O O Si Si O O Si O O Si O O Si O Si O Si O Si O O O Si O O O O O Si Si O O O Si O O O O Si O O Si O O O O O Si O Si O Si Si Si O O O O Hf O O O Hf Hf O Hf O Hf Hf O O Hf O O O O Hf O O O O Hf Hf O O O Hf O O Hf O O O O Hf O Hf Hf O O Hf Hf Hf O O O O O O O O O Hf O O Hf Hf Hf Hf O O O O Hf O O O O O Nb Ga Nb O Nb O O O O O Ga Ga O Ga O O O O Nb O O O O", "tags": "000101011001010100111011011100010111100000010000100101010111101011000101121212111112222212121112122222221121222112121211212212111121221211222111111111111111111111111111", "positions_angstrom": [[7.743, 0.365, 5.581], [9.655, 6.299, 8.199], [7.18, 1.645, 6.456], [8.143, 7.371, 10.847], [1.966, 5.513, 5.783], [3.119, 3.878, 9.851], [10.245, 7.582, 7.414], [2.464, 9.022, 10.259], [1.773, 10.351, 10.933], [6.762, 8.245, 5.386], [7.498, 1.3, 8.034], [9.794, 0.503, 10.341], [8.402, 5.485, 7.549], [2.553, 7.45, 15.094], [0.429, 5.288, 8.121], [8.61, 10.305, 11.175], [3.124, 0.401, 6.807], [3.268, 7.054, 7.545], [1.574, 6.243, 11.497], [3.793, 4.202, 11.302], [3.738, 3.027, 12.461], [9.973, 4.476, 5.829], [5.044, 7.597, 10.777], [4.817, 7.27, 12.335], [5.882, 6.712, 7.374], [7.448, 6.617, 13.673], [6.621, 7.768, 10.41], [7.304, 10.361, 10.168], [1.796, 0.036, 7.677], [5.55, 1.588, 6.256], [4.544, 6.226, 8.132], [4.061, 8.886, 10.55], [3.195, 3.532, 8.224], [9.053, 6.73, 9.663], [0.372, 3.636, 11.796], [4.471, 9.622, 14.534], [8.694, 6.821, 14.719], [1.057, 1.199, 8.572], [6.973, 10.341, 8.583], [4.412, 6.795, 5.247], [4.245, 4.676, 7.749], [9.366, 8.758, 5.395], [4.045, 2.17, 8.332], [5.389, 4.492, 11.709], [7.913, 9.271, 5.975], [8.308, 4.665, 6.152], [7.144, 5.593, 5.348], [2.264, 9.379, 8.722], [1.022, 2.412, 10.949], [2.872, 6.86, 5.967], [5.365, 10.351, 8.225], [4.59, 6.434, 9.725], [7.734, 9.245, 7.624], [2.146, 0.957, 15.478], [6.051, 6.814, 5.762], [0.564, 5.061, 11.013], [7.751, 3.126, 6.126], [5.372, 0.36, 15.033], [8.513, 0.453, 12.665], [3.121, 8.658, 18.037], [6.745, 8.074, 14.024], [1.903, 3.441, 7.212], [7.982, 6.405, 12.167], [0.908, 4.65, 6.689], [1.163, 3.765, 13.246], [0.585, 3.808, 14.754], [0.64, 10.018, 6.706], [0.274, 8.526, 6.215], [4.538, 0.976, 7.374], [0.82, 0.998, 10.205], [1.712, 7.989, 5.577], [8.885, 8.712, 11.374], [5.404, 2.558, 18.41], [2.038, 5.77, 21.932], [4.034, 1.931, 19.742], [10.011, 2.275, 21.725], [5.018, 0.857, 16.568], [2.038, 9.271, 21.935], [9.497, 1.732, 19.568], [1.672, 3.947, 18.235], [1.691, 3.501, 15.952], [10.005, 5.711, 19.7], [8.63, 10.351, 19.372], [3.504, 9.269, 23.332], [6.168, 0.526, 22.23], [7.284, 2.278, 21.933], [4.756, 5.776, 21.748], [6.168, 7.524, 22.231], [0.042, 5.304, 15.092], [4.799, 0.523, 23.705], [9.339, 3.323, 12.099], [7.614, 4.026, 23.749], [7.792, 8.67, 18.846], [0.263, 7.439, 16.519], [8.175, 8.308, 16.738], [7.281, 9.276, 21.935], [0.664, 7.537, 19.945], [3.504, 2.269, 23.332], [8.761, 2.275, 23.313], [10.053, 7.525, 23.68], [7.613, 0.527, 23.748], [10.009, 5.774, 21.725], [3.503, 5.77, 23.33], [4.756, 9.275, 21.749], [6.128, 9.508, 18.064], [7.061, 3.868, 18.554], [2.356, 7.519, 23.749], [0.003, 5.129, 17.8], [2.356, 4.02, 23.748], [4.799, 7.521, 23.705], [0.924, 0.52, 22.213], [0.664, 10.052, 17.606], [0.421, 1.096, 16.415], [0.924, 4.02, 22.21], [0.823, 4.164, 20.061], [2.356, 0.519, 23.753], [1.446, 9.396, 19.213], [8.761, 5.774, 23.313], [9.155, 6.204, 16.709], [0.646, 0.577, 20.122], [10.054, 4.021, 23.681], [6.926, 10.499, 14.96], [10.052, 0.524, 23.681], [4.799, 4.023, 23.706], [8.597, 6.735, 18.669], [4.757, 2.276, 21.749], [3.186, 0.052, 19.7], [8.723, 3.935, 19.657], [4.671, 9.076, 19.535], [3.83, 7.224, 19.927], [2.039, 2.268, 21.934], [4.629, 7.755, 14.215], [0.923, 7.521, 22.21], [8.76, 9.274, 23.313], [3.495, 2.254, 15.989], [7.283, 5.775, 21.933], [7.532, 4.856, 16.722], [5.969, 4.324, 20.208], [7.614, 7.524, 23.747], [6.168, 4.025, 22.231], [10.009, 9.274, 21.725], [9.973, 2.564, 14.844], [5.502, 5.353, 18.074], [6.361, 7.871, 20.045], [3.314, 3.932, 19.829], [4.391, 5.488, 19.621], [5.761, 5.317, 16.14], [8.39, 9.215, 15.09], [2.868, 5.613, 17.92], [5.388, 3.544, 13.449], [1.006, 6.806, 12.896], [7.828, 1.969, 18.195], [1.754, 7.578, 10.579], [4.786, 1.69, 14.291], [4.844, 6.928, 16.062], [3.137, 7.181, 16.947], [6.313, 0.894, 18.127], [10.151, 8.838, 14.227], [8.753, 2.153, 13.343], [5.669, 0.557, 20.022], [2.972, 5.51, 11.812], [4.678, 3.982, 15.335], [6.31, 5.527, 14.162], [0.628, 7.3, 14.679], [2.886, 2.297, 17.934], [0.133, 2.331, 18.012], [7.038, 2.814, 13.55], [9.27, 0.15, 15.786]]}, "structure_after_r2SCAN": {"cell_angstrom": [10.5, 10.5, 29.0], "elements": "O Si Si Si O O O Si O O O O O O O Si O O Si Si O O Si O O Si O O Si O Si O Si O Si O O O Si O O O O O Si Si O O O Si O O O O Si O O Si O O O O O Si O Si O Si Si Si O O O O Hf O O O Hf Hf O Hf O Hf Hf O O Hf O O O O Hf O O O O Hf Hf O O O Hf O O Hf O O O O Hf O Hf Hf O O Hf Hf Hf O O O O O O O O O Hf O O Hf Hf Hf Hf O O O O Hf O O O O O Nb Ga Nb O Nb O O O O O Ga Ga O Ga O O O O Nb O O O O", "tags": "000101011001010100111011011100010111100000010000100101010111101011000101121212111112222212121112122222221121222112121211212212111121221211222111111111111111111111111111", "positions_angstrom": [[7.743, 0.365, 5.581], [9.655, 6.299, 8.199], [7.18, 1.645, 6.456], [8.059, 7.358, 10.793], [1.966, 5.513, 5.783], [3.003, 3.889, 9.811], [10.245, 7.582, 7.414], [2.418, 9.011, 10.255], [1.739, 10.338, 10.934], [6.762, 8.245, 5.386], [7.498, 1.3, 8.034], [9.774, 0.414, 10.314], [8.402, 5.485, 7.549], [2.305, 7.37, 14.917], [0.429, 5.288, 8.121], [8.57, 10.264, 11.156], [3.124, 0.401, 6.807], [3.268, 7.054, 7.545], [1.416, 6.229, 11.405], [3.636, 4.211, 11.268], [3.53, 3.023, 12.396], [9.973, 4.476, 5.829], [4.996, 7.591, 10.732], [4.756, 7.162, 12.25], [5.882, 6.712, 7.374], [7.222, 6.578, 13.548], [6.558, 7.805, 10.326], [7.269, 10.358, 10.163], [1.796, 0.036, 7.677], [5.55, 1.588, 6.256], [4.544, 6.226, 8.132], [4.01, 8.878, 10.558], [3.195, 3.532, 8.224], [9.024, 6.75, 9.639], [0.218, 3.619, 11.68], [4.18, 9.575, 14.235], [8.494, 6.828, 14.557], [1.057, 1.199, 8.572], [6.973, 10.341, 8.583], [4.412, 6.795, 5.247], [4.245, 4.676, 7.749], [9.366, 8.758, 5.395], [4.045, 2.17, 8.332], [5.231, 4.448, 11.641], [7.913, 9.271, 5.975], [8.308, 4.665, 6.152], [7.144, 5.593, 5.348], [2.264, 9.379, 8.722], [0.931, 2.39, 10.907], [2.872, 6.86, 5.967], [5.365, 10.351, 8.225], [4.545, 6.414, 9.715], [7.734, 9.245, 7.624], [1.861, 0.976, 15.201], [6.051, 6.814, 5.762], [0.441, 5.033, 10.884], [7.751, 3.126, 6.126], [5.078, 0.272, 14.828], [8.423, 0.423, 12.626], [2.796, 8.535, 17.828], [6.511, 8.024, 13.917], [1.903, 3.441, 7.212], [7.8, 6.354, 12.06], [0.908, 4.65, 6.689], [0.974, 3.778, 13.134], [0.366, 3.791, 14.621], [0.64, 10.018, 6.706], [0.274, 8.526, 6.215], [4.538, 0.976, 7.374], [0.782, 0.965, 10.19], [1.712, 7.989, 5.577], [8.798, 8.672, 11.384], [5.034, 2.434, 18.117], [1.645, 5.615, 21.699], [3.686, 1.796, 19.498], [9.618, 2.12, 21.492], [4.652, 0.672, 16.364], [1.646, 9.115, 21.702], [9.157, 1.627, 19.34], [1.344, 3.81, 18.04], [1.476, 3.514, 15.803], [9.669, 5.582, 19.482], [8.306, 10.235, 19.149], [3.112, 9.114, 23.099], [5.776, 0.371, 21.997], [6.891, 2.122, 21.7], [4.363, 5.62, 21.515], [5.776, 7.369, 21.998], [-0.247, 5.258, 14.923], [4.406, 0.368, 23.472], [9.179, 3.287, 11.933], [7.222, 3.871, 23.516], [7.462, 8.56, 18.658], [0.042, 7.341, 16.384], [7.93, 8.283, 16.574], [6.888, 9.12, 21.702], [0.33, 7.386, 19.734], [3.111, 2.114, 23.099], [8.368, 2.119, 23.08], [9.66, 7.369, 23.447], [7.22, 0.372, 23.515], [9.617, 5.618, 21.492], [3.11, 5.614, 23.097], [4.363, 9.12, 21.516], [5.803, 9.373, 17.849], [6.718, 3.734, 18.329], [1.963, 7.364, 23.516], [-0.298, 5.015, 17.596], [1.964, 3.864, 23.515], [4.407, 7.366, 23.472], [0.532, 0.364, 21.98], [0.398, 9.94, 17.363], [0.158, 0.996, 16.211], [0.531, 3.864, 21.977], [0.443, 3.998, 19.848], [1.963, 0.364, 23.52], [1.112, 9.268, 18.994], [8.368, 5.618, 23.08], [8.894, 6.124, 16.528], [0.288, 0.439, 19.886], [9.662, 3.866, 23.448], [6.629, 10.424, 14.797], [9.659, 0.369, 23.448], [4.407, 3.868, 23.474], [8.295, 6.646, 18.468], [4.364, 2.121, 21.516], [2.838, -0.086, 19.494], [8.361, 3.814, 19.428], [4.331, 8.938, 19.301], [3.5, 7.078, 19.692], [1.646, 2.113, 21.702], [4.367, 7.699, 14.077], [0.531, 7.365, 21.978], [8.367, 9.118, 23.08], [3.227, 2.189, 15.818], [6.89, 5.62, 21.7], [7.274, 4.783, 16.55], [5.584, 4.129, 19.974], [7.221, 7.369, 23.514], [5.776, 3.87, 21.998], [9.616, 9.119, 21.492], [9.768, 2.549, 14.701], [5.205, 5.252, 17.873], [6.009, 7.732, 19.821], [2.941, 3.785, 19.605], [4.036, 5.342, 19.388], [5.517, 5.276, 15.976], [8.127, 9.19, 14.937], [2.576, 5.477, 17.719], [5.207, 3.468, 13.358], [0.735, 6.809, 12.742], [7.47, 1.836, 17.995], [1.687, 7.568, 10.513], [4.564, 1.645, 14.133], [4.589, 6.885, 15.914], [2.827, 7.053, 16.754], [5.962, 0.759, 17.886], [9.941, 8.854, 14.166], [8.59, 2.156, 13.218], [5.316, 0.434, 19.779], [2.809, 5.516, 11.789], [4.442, 3.933, 15.189], [6.146, 5.452, 14.061], [0.358, 7.267, 14.536], [2.508, 2.116, 17.729], [-0.201, 2.221, 17.785], [6.866, 2.753, 13.431], [8.936, 0.179, 15.627]]}, "run_times": ["melt and quench of 2 cells with the learned potential PET-MAD, 64 runs (168 atoms): 3,096 to 5,842 s each on 4 vCPUs (AMD EPYC, Intel Xeon).", "r²SCAN relaxation, 127 runs (168 atoms): 116 to 860 s each on 16 vCPUs (AMD EPYC, Intel Xeon).", "HSE06 single point, 4 runs (168 atoms): 423 to 811 s each on 16 vCPUs (AMD EPYC, Intel Xeon)."]}